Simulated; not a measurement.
{"series": "Core levels after adsorption of the compounds M(NMe2)4 on amorphous InGaZnO₄ with 6.9 OH per nm²", "what_changes": "the central atom M", "about": "These values are gathered from the members' own records, and the series may have further members that aren't given here. A pair of members is compared in the methods that have both. The methods disagree on it if two put it in opposite orders, each by more than any stated margin, and it's otherwise too close to tell if one is within that margin. Signs are counted likewise. A percentage is null where the mean size is within the margin. Agreement between methods doesn't show that they're right.", "quantities": [{"quantity": "shift of the named atom's line from the free molecule's, in eV", "methods_and_checks": ["Plane-wave PAW DFT in VASP 6.6.1, as the difference of total energies with and without a core hole, corrected on a surface for the hole's periodic images. Each functional takes the same structure, which r²SCAN+rVV10 in our DFT code relaxed, mostly from a learned potential's proposal. Each element's binding energies are tied to one measured line, so the functionals' agreement on their size shows little, and it's their changes between members that test them. The runs have a frozen core, and on our test molecules r²SCAN's 2p shifts of Al, Si, P and S were on average 6 to 7% larger than all-electron PySCF's, by up to 0.6 eV, and some metals' were off by as large a share or more. A small shift whose initial- and final-state parts nearly cancel can be off by a larger one. A member with unlike atoms of an element gives the sort that its note names. Unless the quantity names an element, that atom can be of another element from one member to the next, as the one that binds comes first. Outside metals each face has its own zero, its vacuum level, so a change of binding energy between faces includes that of their potentials, and spectra wouldn't show it as it stands. Members can differ in their site and coverage, and their own records have the known errors."], "members": [{"member": "Ti(NMe2)4", "note": "2p3/2 of Ti in Ti(NMe2)4, bonded to 4 N, and to O of the surface; counted from free Ti(NMe2)4's Ti bonded to 4 N; its sort is unchecked against measurements", "r²SCAN": 0.15, "HSE06": 0.19, "PBEsol": 0.06}, {"member": "Zr(NMe2)4", "note": "3d5/2 of Zr in Zr(NMe2)4, bonded to 4 N, and to O of the surface; counted from free Zr(NMe2)4's Zr bonded to 4 N; its sort is unchecked against measurements", "r²SCAN": 0.23, "HSE06": 0.27, "PBEsol": 0.15}, {"member": "Sn(NMe2)4", "note": "3d5/2 of Sn in Sn(NMe2)4, bonded to 4 N, and to O of the surface; counted from free Sn(NMe2)4's Sn bonded to 4 N; its sort is unchecked against measurements", "r²SCAN": 0.36, "HSE06": 0.42, "PBEsol": 0.21}, {"member": "Hf(NMe2)4", "note": "4f7/2 of Hf in Hf(NMe2)4, bonded to 4 N, and to O of the surface; counted from free Hf(NMe2)4's Hf bonded to 4 N; its sort is unchecked against measurements", "r²SCAN": 0.04, "HSE06": 0.07, "PBEsol": -0.05}], "agreement": {"margin": 0.1, "all methods": {"on_each_member's_sign": {"agree": 2, "disagree": 0, "too_close_to_tell": 2}, "on_each_pair's_order": {"agree": 4, "disagree": 0, "too_close_to_tell": 2}}, "HSE06 against r²SCAN": {"on_each_member's_sign": {"agree": 3, "disagree": 0, "too_close_to_tell": 1}, "on_each_pair's_order": {"agree": 5, "disagree": 0, "too_close_to_tell": 1}, "mean_difference": 0.0425, "mean_absolute_difference_as_percent_of_the_mean_size": 21.8, "mean_absolute_difference_in_changes_between_members_as_percent_of_their_mean_size": 8.7}, "PBEsol against r²SCAN": {"on_each_member's_sign": {"agree": 2, "disagree": 0, "too_close_to_tell": 2}, "on_each_pair's_order": {"agree": 4, "disagree": 0, "too_close_to_tell": 2}, "mean_difference": -0.103, "mean_absolute_difference_as_percent_of_the_mean_size": 52.6, "mean_absolute_difference_in_changes_between_members_as_percent_of_their_mean_size": 20.2}}}, {"quantity": "N 1s binding energy from the clean face's vacuum level, in eV", "methods_and_checks": ["Plane-wave PAW DFT in VASP 6.6.1, as the difference of total energies with and without a core hole, corrected on a surface for the hole's periodic images. Each functional takes the same structure, which r²SCAN+rVV10 in our DFT code relaxed, mostly from a learned potential's proposal. Each element's binding energies are tied to one measured line, so the functionals' agreement on their size shows little, and it's their changes between members that test them. The runs have a frozen core, and on our test molecules r²SCAN's 2p shifts of Al, Si, P and S were on average 6 to 7% larger than all-electron PySCF's, by up to 0.6 eV, and some metals' were off by as large a share or more. A small shift whose initial- and final-state parts nearly cancel can be off by a larger one. A member with unlike atoms of an element gives the sort that its note names. Unless the quantity names an element, that atom can be of another element from one member to the next, as the one that binds comes first. Outside metals each face has its own zero, its vacuum level, so a change of binding energy between faces includes that of their potentials, and spectra wouldn't show it as it stands. Members can differ in their site and coverage, and their own records have the known errors."], "members": [{"member": "Ti(NMe2)4", "note": "1s of N in Ti(NMe2)4, bonded to 2 C and Ti, and to Ga of the surface; its sort is unchecked against measurements", "r²SCAN": 403.25, "HSE06": 403.37, "PBEsol": 403.36}, {"member": "Zr(NMe2)4", "note": "1s of N in Zr(NMe2)4, bonded to 2 C and Zr, and to Ga of the surface; its sort is unchecked against measurements", "r²SCAN": 403.38, "HSE06": 403.49, "PBEsol": 403.5}, {"member": "Sn(NMe2)4", "note": "1s of N in Sn(NMe2)4, bonded to 2 C and Sn, and to Ga of the surface; its sort is unchecked against measurements", "r²SCAN": 403.8, "HSE06": 403.94, "PBEsol": 403.86}, {"member": "Hf(NMe2)4", "note": "1s of N in Hf(NMe2)4, bonded to 2 C and Hf, and to Ga of the surface; its sort is unchecked against measurements", "r²SCAN": 403.41, "HSE06": 403.52, "PBEsol": 403.52}], "agreement": {"margin": 0.1, "all methods": {"on_each_member's_sign": {"agree": 4, "disagree": 0}, "on_each_pair's_order": {"agree": 5, "disagree": 0, "too_close_to_tell": 1}}, "HSE06 against r²SCAN": {"on_each_member's_sign": {"agree": 4, "disagree": 0}, "on_each_pair's_order": {"agree": 5, "disagree": 0, "too_close_to_tell": 1}, "mean_difference": 0.12, "mean_absolute_difference_as_percent_of_the_mean_size": 0.0, "mean_absolute_difference_in_changes_between_members_as_percent_of_their_mean_size": 6.0}, "PBEsol against r²SCAN": {"on_each_member's_sign": {"agree": 4, "disagree": 0}, "on_each_pair's_order": {"agree": 5, "disagree": 0, "too_close_to_tell": 1}, "mean_difference": 0.1, "mean_absolute_difference_as_percent_of_the_mean_size": 0.0, "mean_absolute_difference_in_changes_between_members_as_percent_of_their_mean_size": 10.7}}}, {"quantity": "C 1s binding energy from the clean face's vacuum level, in eV", "methods_and_checks": ["Plane-wave PAW DFT in VASP 6.6.1, as the difference of total energies with and without a core hole, corrected on a surface for the hole's periodic images. Each functional takes the same structure, which r²SCAN+rVV10 in our DFT code relaxed, mostly from a learned potential's proposal. Each element's binding energies are tied to one measured line, so the functionals' agreement on their size shows little, and it's their changes between members that test them. The runs have a frozen core, and on our test molecules r²SCAN's 2p shifts of Al, Si, P and S were on average 6 to 7% larger than all-electron PySCF's, by up to 0.6 eV, and some metals' were off by as large a share or more. A small shift whose initial- and final-state parts nearly cancel can be off by a larger one. A member with unlike atoms of an element gives the sort that its note names. Unless the quantity names an element, that atom can be of another element from one member to the next, as the one that binds comes first. Outside metals each face has its own zero, its vacuum level, so a change of binding energy between faces includes that of their potentials, and spectra wouldn't show it as it stands. Members can differ in their site and coverage, and their own records have the known errors."], "members": [{"member": "Ti(NMe2)4", "note": "1s of C in Ti(NMe2)4, bonded to 3 H and N; its sort is unchecked against measurements", "r²SCAN": 290.45, "HSE06": 290.49, "PBEsol": 290.39}, {"member": "Zr(NMe2)4", "note": "1s of C in Zr(NMe2)4, bonded to 3 H and N; its sort is unchecked against measurements", "r²SCAN": 290.55, "HSE06": 290.6, "PBEsol": 290.49}, {"member": "Sn(NMe2)4", "note": "1s of C in Sn(NMe2)4, bonded to 3 H and N; its sort is unchecked against measurements", "r²SCAN": 290.56, "HSE06": 290.64, "PBEsol": 290.43}, {"member": "Hf(NMe2)4", "note": "1s of C in Hf(NMe2)4, bonded to 3 H and N; its sort is unchecked against measurements", "r²SCAN": 290.42, "HSE06": 290.47, "PBEsol": 290.37}], "agreement": {"margin": 0.1, "all methods": {"on_each_member's_sign": {"agree": 4, "disagree": 0}, "on_each_pair's_order": {"agree": 1, "disagree": 0, "too_close_to_tell": 5}}, "HSE06 against r²SCAN": {"on_each_member's_sign": {"agree": 4, "disagree": 0}, "on_each_pair's_order": {"agree": 3, "disagree": 0, "too_close_to_tell": 3}, "mean_difference": 0.055, "mean_absolute_difference_as_percent_of_the_mean_size": 0.0, "mean_absolute_difference_in_changes_between_members_as_percent_of_their_mean_size": null}, "PBEsol against r²SCAN": {"on_each_member's_sign": {"agree": 4, "disagree": 0}, "on_each_pair's_order": {"agree": 1, "disagree": 0, "too_close_to_tell": 5}, "mean_difference": -0.075, "mean_absolute_difference_as_percent_of_the_mean_size": 0.0, "mean_absolute_difference_in_changes_between_members_as_percent_of_their_mean_size": null}}}, {"quantity": "shift from the substrate's own line, of a surface atom that the species has changed, in eV", "methods_and_checks": ["Plane-wave PAW DFT in VASP 6.6.1, as the difference of total energies with and without a core hole, corrected on a surface for the hole's periodic images. Each functional takes the same structure, which r²SCAN+rVV10 in our DFT code relaxed, mostly from a learned potential's proposal. Each element's binding energies are tied to one measured line, so the functionals' agreement on their size shows little, and it's their changes between members that test them. The runs have a frozen core, and on our test molecules r²SCAN's 2p shifts of Al, Si, P and S were on average 6 to 7% larger than all-electron PySCF's, by up to 0.6 eV, and some metals' were off by as large a share or more. A small shift whose initial- and final-state parts nearly cancel can be off by a larger one. A member with unlike atoms of an element gives the sort that its note names. Unless the quantity names an element, that atom can be of another element from one member to the next, as the one that binds comes first. Outside metals each face has its own zero, its vacuum level, so a change of binding energy between faces includes that of their potentials, and spectra wouldn't show it as it stands. Members can differ in their site and coverage, and their own records have the known errors."], "members": [{"member": "Ti(NMe2)4", "note": "1s of surface O bonded to H and Ga, and to Ti of the species; its sort is unchecked against measurements", "r²SCAN": 1.57, "HSE06": 1.61, "PBEsol": 1.39}, {"member": "Zr(NMe2)4", "note": "1s of surface O bonded to H and Ga, and to Zr of the species; its sort is unchecked against measurements", "r²SCAN": 1.64, "HSE06": 1.68, "PBEsol": 1.47}, {"member": "Sn(NMe2)4", "note": "1s of surface O bonded to H and Ga, and to Sn of the species; its sort is unchecked against measurements", "r²SCAN": 1.94, "HSE06": 1.95, "PBEsol": 1.75}, {"member": "Hf(NMe2)4", "note": "1s of surface O bonded to H and Ga, and to Hf of the species; its sort is unchecked against measurements", "r²SCAN": 1.78, "HSE06": 1.8, "PBEsol": 1.59}], "agreement": {"margin": 0.1, "all methods": {"on_each_member's_sign": {"agree": 4, "disagree": 0}, "on_each_pair's_order": {"agree": 5, "disagree": 0, "too_close_to_tell": 1}}, "HSE06 against r²SCAN": {"on_each_member's_sign": {"agree": 4, "disagree": 0}, "on_each_pair's_order": {"agree": 5, "disagree": 0, "too_close_to_tell": 1}, "mean_difference": 0.0275, "mean_absolute_difference_as_percent_of_the_mean_size": 1.6, "mean_absolute_difference_in_changes_between_members_as_percent_of_their_mean_size": 8.8}, "PBEsol against r²SCAN": {"on_each_member's_sign": {"agree": 4, "disagree": 0}, "on_each_pair's_order": {"agree": 5, "disagree": 0, "too_close_to_tell": 1}, "mean_difference": -0.182, "mean_absolute_difference_as_percent_of_the_mean_size": 10.5, "mean_absolute_difference_in_changes_between_members_as_percent_of_their_mean_size": 5.6}}}]}